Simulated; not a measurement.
{"formula": "LiPuF4", "space_group": "I4_1/a", "property": "refractive index and optical absorption", "method": {"name": "r²SCAN by independent particles, moved to HSE06's gap, without excitons, local fields, phonons or spin–orbit coupling", "program": "dft", "known_error": "We have no test on magnets, and in our tests on 54 other crystals with direct gaps over 1.2 eV, it missed the refractive index measured below the gap by 3% on average."}, "notes": ["Spin–orbit coupling, which is left out, splits a partly filled f shell, and may change the gap and this spectrum markedly.", "The onsets share the error of HSE06's gap. We have no test on such magnets, and in our tests on four magnetic dioxides of actinides HSE06 missed the measured gap by 0.3 eV on average.", "Coordinates of k are in the reciprocal axes of the conventional cell.", "The remaining notes are on the crystal's structure and ground state.", "A partly filled 5f shell has several states in r²SCAN, and a calculation can end in one that is up to 0.1 eV per atom above the lowest, with another gap and another ranking of the magnetic orders.", "r²SCAN puts the filled 5f levels of plutonium too high and the empty ones too low, so the real gap may be much wider than r²SCAN's, as it was by 1.5 to 2 eV in our tests of three dioxides.", "With spin–orbit coupling a gap in r²SCAN is usually too narrow, so it needn't be nearer the real one than the gap without.", "r²SCAN can choose the wrong magnetic order, or give one to a crystal that really has none."], "caution": "Some of these results are doubtful; see the notes after them.", "values": {"refractive_index_at_long_wavelengths": 1.55, "electronic_permittivity": 2.39, "refractive_index_at_589_nm": 1.56, "refractive_index_at_589_nm_by_polarisation": {"across c": 1.55, "along c": 1.57}, "birefringence_at_long_wavelengths": 0.029, "birefringence_at_589_nm": 0.03, "abbe_number": 74, "onset_of_direct_absorption_at_1_per_μm_eV": 3.9, "onset_above_band_gap_eV": 0.18, "onset_of_direct_absorption_at_10_per_μm_eV": 6.85, "direct_absorption_at_589_nm_per_μm": 0, "efficiency_of_an_ideal_solar_cell_0.5_μm_thick_by_direct_absorption_percent": 0.1}, "structure": {"origin_choice": 2, "cell": {"a": 5.272, "c": 11.392}, "sites": [["Li", "4a", 0, 0.25, 0.125], ["Pu", "4b", 0, 0.25, 0.625], ["F", "16f", 0.1603, 0.0189, 0.7916]], "relaxed_in": "r²SCAN", "starting_structure": "a calculated one from the Alexandria database"}, "ground_state": {"method": "r²SCAN", "program": "dft", "energy_above_hull_meV_per_atom": 46, "magnetic_order": "antiferromagnetic"}, "notes_on_the_results": {"notes": ["Every transition is moved up by 2.68 eV, which makes the least direct gap 3.72 eV, as in HSE06. That is also its band gap.", "The transition across r²SCAN's least direct gap, at the zone-boundary point k = (0.5, 0, 0.5), is forbidden or nearly so: its Kane energy 2|p|²/m is under 0.01 eV. No transition at that point up to 3.0 eV higher has a mean Kane energy of 1 eV.", "Some polarisation reaches 1 per μm at 3.88 eV, but from 4.44 to 4.88 eV none does, and only at 6.25 eV do they all. By axis, it is first reached at 3.89 eV across c and 3.93 eV along c. In between, the strongest absorption falls back to 0.00 per μm, at 5.22 eV.", "Up to 11 eV, the mean ε₂, smoothed by 0.1 eV, has peaks of 0.57 at 7.1 eV, 0.85 at 8.1 eV and 0.85 at 9.1 eV.", "The shift exceeds the gap that it corrects, so the strength of the absorption near the edge is uncertain. Where that absorption is strong, the index is uncertain too, even at long wavelengths. In a magnet one shift for all transitions is crude, and those within an ion's own shell, which colour many such crystals, are missing. Its magnetic order, with its orbitals, has less symmetry than the given structure, and so adds to any difference between polarisations. Domains, or warmth, would average that part out. With Pu, spin–orbit coupling could lower the edge by anything from almost nothing to about 1.2 eV, and no value from this spectrum is corrected for that. If p, d or f levels of Pu form a band edge, spin–orbit coupling mixes them, which can brighten a weak or forbidden transition, though not one that parity forbids, and can shrink the spread between polarisations. r²SCAN misplaces the f levels of Pu, so the transitions from or to them are unreliable.", "The order of its spins splits polarisations that the given structure makes alike, so the spread of the onsets is unsure, and the birefringence may owe something to that order.", "A weaker band lies below the main absorption, and the onset at 1 per μm may be either's.", "The remaining notes are on the crystal's structure and ground state.", "The ground state's moments on plutonium are the spins alone, without the orbital moments that spin–orbit coupling brings. The real moments on plutonium, and their order, may be quite different, or they may vanish.", "A distortion to a lower symmetry strains the crystal by up to 0.8% and shifts atoms by up to 0.06 Å, which is averaged out in the structure that is given."]}, "run_times": {"this_property": ["HSE06 single point with band energies, 2 runs (12 atoms, 48 k-points, bands at 4 k-points, spin-polarised): 6.8 to 14 min each on 16 vCPUs (Intel Xeon).", "PBEsol+U single point, 2 runs (12 atoms, 3×3×3 k-mesh, spin-polarised): 16 to 38 s each on 4 vCPUs (Intel Xeon).", "PBEsol+U search for the lowest filling of the orbitals (12 atoms, 3×3×3 k-mesh, spin-polarised, light settings): 73 s on 4 vCPUs (Intel Xeon).", "r²SCAN single point with independent-particle optics, 2 runs (12 atoms, 294 k-points, spin-polarised): 3.4 min (1 k-point for the optics, 40 empty bands) and 6.8 min (60 empty bands, k·p interpolation between the k-points) on 16 vCPUs.", "Together these used 8.5 vCPU-hours."]}}